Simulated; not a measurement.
{"formula": "Mg2Pd3Au3", "space_group": "Pmmm", "property": "relaxed structure and formation energy", "method": {"name": "r²SCAN", "program": "dft", "known_error": "On alloys and other crystals with few anions or none in our tests, it missed measured formation enthalpies by 0.05 eV per atom and volumes by 1.5% on average. Its competing phases and elements may have used any of our builds. Put on one zero, their energies agreed within 0.13 meV per atom in nine of ten, but about one magnetic run in fifty ended in another state."}, "notes": ["A learned potential took the relaxation's first steps, and DFT finished it. No distortion of lower symmetry was looked for, except any that an order of spins or orbitals brings, so the crystal may be unstable against one.", "The values with spin–orbit coupling rest on a further run, with no atom moved. All the others leave it out.", "The hull is built from a list of measured and predicted phases of these elements, in the same method. Most of those were relaxed by a learned potential and then loosely by DFT, which in a few left the potential's cell as it was.", "In our tests the cohesive energies of 22 transition metals missed by 0.4 eV per atom on average, and a compound carries its elements' errors in proportion.", "The states at the Fermi level are averaged over about 0.1 eV.", "A label such as Pd1 counts that element's sites, in the structure's order.", "The formation energy is relative to hcp Mg, fcc Pd (ferromagnetic in r²SCAN, unlike the real metal; the moments lower that metal by about 10 meV per Pd atom) and fcc Au."], "structure": {"cell": {"a": 3.914, "b": 4.032, "c": 8.145}, "sites": [["Mg", "2q", 0, 0, 0.2408], ["Pd", "1b", 0.5, 0, 0], ["Pd", "2t", 0.5, 0.5, 0.2489], ["Au", "1d", 0.5, 0, 0.5], ["Au", "1e", 0, 0.5, 0], ["Au", "1g", 0, 0.5, 0.5]], "relaxed_in": "r²SCAN", "before_relaxation": {"source": "a calculated one from the Alexandria database", "space_group": "Pmmm", "cell": {"a": 3.956, "b": 4.064, "c": 8.235}, "sites": [["Mg", "2q", 0, 0, 0.2402], ["Pd", "1b", 0.5, 0, 0], ["Pd", "2t", 0.5, 0.5, 0.249], ["Au", "1d", 0.5, 0, 0.5], ["Au", "1e", 0, 0.5, 0], ["Au", "1g", 0, 0.5, 0.5]]}}, "values": {"formation_energy_eV_per_atom": -0.552, "energy_above_hull_meV_per_atom": 0, "cohesive_energy_eV_per_atom": 3.8, "band_gap_eV": 0.0, "states_at_fermi_level_per_eV_per_atom": 0.19, "unenhanced_sommerfeld_coefficient_mJ_per_K2_per_mol_of_atoms": 0.44, "density_g_per_cm3": 12.39, "volume_Å3_per_atom": 16.07, "magnetic_order": "none", "formation_energy_with_spin_orbit_eV_per_atom": -0.56, "band_gap_with_spin_orbit_eV": 0.0, "states_at_fermi_level_with_spin_orbit_per_eV_per_atom": 0.19, "dimensions_of_bonding": 3, "is_polar": false, "nearest_neighbours_Å": {"Mg–Pd": 2.77, "Au–Au": 2.81, "Pd–Au": 2.81}, "neighbours": {"Mg": "6 Pd (2 at 2.77 and 4 at 2.81 Å) and 6 Au (2 at 2.81, 2 at 2.88 and 2 at 2.92 Å) [cuboctahedron]", "Pd1": "4 Mg at 2.77 Å, 4 Au at 2.81 Å and 4 Pd at 2.86 Å [cuboctahedron]", "Pd2": "4 Mg at 2.81 Å, 6 Au (2 at 2.82, 2 at 2.83 and 2 at 2.87 Å) and 2 Pd at 2.86 Å [cuboctahedron]", "Au1": "4 Au at 2.81 Å, 4 Pd at 2.87 Å and 4 Mg at 2.88 Å [cuboctahedron]", "Au2": "8 Pd (4 at 2.81 and 4 at 2.82 Å) and 4 Mg at 2.81 Å [cuboctahedron]", "Au3": "4 Au at 2.81 Å, 4 Pd at 2.83 Å and 4 Mg at 2.92 Å [cuboctahedron]"}, "shortest_distances_of_other_pairs_Å": {"Mg–Mg": 3.91}, "lowest_mixture_of_other_formulas": [{"formula": "MgPdAu2", "space_group": "P4/mmm", "share_of_atoms": 0.5, "formation_energy_eV_per_atom": -0.536, "structure_is_from": "Alexandria"}, {"formula": "MgPd2Au", "space_group": "P4/mmm", "share_of_atoms": 0.5, "formation_energy_eV_per_atom": -0.541, "structure_is_from": "OQMD"}], "energy_above_that_mixture_meV_per_atom": -13}, "notes_on_the_results": {"notes": ["Another structure of this formula, one from OQMD in space group Pmmm too, lies 3 meV per atom below the crystal, which counts as a tie, and has nearly the same volume.", "No lower state came from starting with parallel spins."]}, "run_times": {"relaxation_and_ground_state": ["The learned potential PET-MAD, first guess at the structure, which DFT may not use (8 atoms): 10 s on 4 vCPUs (AMD EPYC).", "r²SCAN single point, 5 runs (8 atoms): from 9 s (252 k-points, light settings) to 21 s (648 k-points) on 4 vCPUs (AMD EPYC), summing to 75 s.", "r²SCAN relaxation, 2 runs (8 atoms, 4 steps): 7 s (294 k-points) and 12 s (648 k-points) on 16 vCPUs (AMD EPYC).", "r²SCAN single point with band energies (8 atoms, 360 k-points, bands at 296 k-points): 10 s on 16 vCPUs (AMD EPYC).", "r²SCAN single point with density of states (8 atoms, 144 k-points, 1,152-point k-mesh for the density of states): 22 s on 4 vCPUs (AMD EPYC).", "r²SCAN+SOC single point with density of states (8 atoms, 144 k-points, 1,152-point k-mesh for the density of states): 23 s on 16 vCPUs (AMD EPYC).", "Together these used 21 vCPU-minutes."]}}